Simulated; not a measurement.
{"formula": "Hf2Ni2Ga", "space_group": "Cmmm", "property": "relaxed structure and formation energy", "method": {"name": "r²SCAN", "program": "dft", "known_error": "On alloys and other crystals with few anions or none in our tests, it missed measured formation enthalpies by 0.05 eV per atom and volumes by 1.5% on average. Its competing phases and elements may have used any of our builds. Put on one zero, their energies agreed within 0.13 meV per atom in nine of ten, but about one magnetic run in fifty ended in another state."}, "notes": ["A learned potential took the relaxation's first steps, and DFT finished it. No distortion of lower symmetry was looked for, except any that an order of spins or orbitals brings, so the crystal may be unstable against one.", "The values with spin–orbit coupling rest on a further run, with no atom moved. All the others leave it out.", "The hull is built from a list of measured and predicted phases of these elements, in the same method. Most of those were relaxed by a learned potential and then loosely by DFT, which in a few left the potential's cell as it was.", "In our tests the cohesive energies of 22 transition metals missed by 0.4 eV per atom on average, and a compound carries its elements' errors in proportion.", "The states at the Fermi level are averaged over about 0.1 eV.", "The formation energy is relative to hcp Hf, ferromagnetic fcc Ni and α-Ga."], "caution": "Some of these results are doubtful; see the notes after them.", "values": {"formation_energy_eV_per_atom": -0.539, "energy_above_hull_meV_per_atom": 65, "cohesive_energy_eV_per_atom": 5.51, "band_gap_eV": 0.0, "states_at_fermi_level_per_eV_per_atom": 0.6, "unenhanced_sommerfeld_coefficient_mJ_per_K2_per_mol_of_atoms": 1.41, "density_g_per_cm3": 11.35, "volume_Å3_per_atom": 15.91, "magnetic_order": "none", "formation_energy_with_spin_orbit_eV_per_atom": -0.542, "band_gap_with_spin_orbit_eV": 0.0, "states_at_fermi_level_with_spin_orbit_per_eV_per_atom": 0.59, "dimensions_of_bonding": 3, "is_polar": false, "nearest_neighbours_Å": {"Ni–Ga": 2.43, "Hf–Ni": 2.62}, "neighbours": {"Hf": "6 Ni (4 at 2.62 and 2 at 2.72 Å), 4 Ga at 3.06 Å and 5 Hf (2 at 3.22, 1 at 3.46 and 2 at 3.48 Å)", "Ni": "1 Ga at 2.43 Å, 2 Ni at 2.45 Å and 6 Hf (4 at 2.62 and 2 at 2.72 Å)", "Ga": "2 Ni at 2.43 Å (180° apart) and 8 Hf at 3.06 Å"}, "shortest_distances_of_other_pairs_Å": {"Ga–Ga": 3.22}, "lowest_mixture_of_other_formulas": [{"formula": "HfNiGa", "space_group": "P-62m", "share_of_atoms": 0.6, "formation_energy_eV_per_atom": -0.672, "structure_is_from": "the Materials Project"}, {"formula": "HfNi", "space_group": "Cmcm", "share_of_atoms": 0.4, "formation_energy_eV_per_atom": -0.5, "structure_is_from": "the Materials Project"}], "energy_above_that_mixture_meV_per_atom": 65}, "structure": {"cell": {"a": 3.888, "b": 12.696, "c": 3.224}, "sites": [["Hf", "4i", 0, 0.1362, 0], ["Ni", "4j", 0, 0.3086, 0.5], ["Ga", "2c", 0.5, 0, 0.5]], "relaxed_in": "r²SCAN", "before_relaxation": {"source": "a calculated one from the Alexandria database", "space_group": "Cmmm", "cell": {"a": 3.899, "b": 12.801, "c": 3.254}, "sites": [["Hf", "4i", 0, 0.1352, 0], ["Ni", "4j", 0, 0.3084, 0.5], ["Ga", "2c", 0.5, 0, 0.5]]}}, "notes_on_the_results": {"notes": ["Another structure of this formula, one built by analogy with a form of Hf₂Ni₂In, in space group P4/mbm, lies 32 meV per atom below the crystal. That structure has a formation energy of −0.571 eV per atom and 15.7 Å³ per atom, and is listed with 10 atoms in its primitive cell. On its own mesh of k-points, that structure's gap is zero in r²SCAN.", "No lower state came from starting with parallel or opposed spins."]}, "run_times": {"relaxation_and_ground_state": ["The learned potential PET-OMat, first guess at the structure, which DFT may not use (5 atoms): 5 s on 4 vCPUs (AMD EPYC).", "r²SCAN single point, 11 runs: from 5 s (5 atoms, 384 k-points, light settings) to 27 s (10 atoms, 192 k-points, spin-polarised, light settings) on 4 vCPUs (Intel Xeon), summing to 3.0 min.", "r²SCAN relaxation (5 atoms, 480 k-points, 6 steps): 21 s on 4 vCPUs (Intel Xeon).", "r²SCAN relaxation (5 atoms, 1,188 k-points, 5 steps): 10 s on 16 vCPUs (Intel Xeon).", "r²SCAN single point with band energies (5 atoms, 576 k-points, bands at 432 k-points): 16 s on 4 vCPUs (Intel Xeon).", "r²SCAN single point with density of states (5 atoms, 256 k-points, 2,048-point k-mesh for the density of states): 16 s on 4 vCPUs (Intel Xeon).", "r²SCAN+SOC single point with density of states (5 atoms, 256 k-points, 2,048-point k-mesh for the density of states): 16 s on 16 vCPUs (Intel Xeon).", "Together these used 23 vCPU-minutes."]}}